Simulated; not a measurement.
{"formula": "Er7FeI12", "space_group": "R-3", "property": "Bader charges", "method": {"name": "r²SCAN+rVV10, with Bader's analysis of the density", "program": "our DFT code", "known_error": "In our tests on ten compounds of lanthanides with 4f in the core, our DFT code's charge on the lanthanide was 0.03 to 0.08 e higher than VASP's, and no other element's differed by more."}, "notes": ["Sites are numbered by element in the order of the structure's list, and are given only where an element's atoms differ by 0.05 e or more.", "A range is over the atoms of one site, which the magnetic order or its distortion makes unlike.", "A Bader charge is not an oxidation state: in a salt it's usually smaller, and in an alloy it also counts how the atoms share the space.", "Our own script averages the atoms' charges, and gives any maximum of the density on a bond between two like atoms of a non-metal or metalloid to those atoms.", "The values leave out spin–orbit coupling.", "The remaining notes are on the crystal's structure and ground state.", "Er is calculated as trivalent, with its 4f electrons held in the core, so their moment and levels are left out. Its PAW file is pslibrary's, regenerated with an added f projector that was set by agreement with VASP.", "The ground state leaves out spin–orbit coupling, which may narrow or close its gap.", "Without a U, the gap in r²SCAN+rVV10 of a compound with moments on an open d shell can be several times too narrow.", "r²SCAN+rVV10 can choose the wrong magnetic order, or give one to a crystal that really has none."], "caution": "The crystal's structure or ground state is in some doubt; see the notes after the results.", "values": {"mean_charges_e": {"Er": 1.56, "Fe": -2.63, "I": -0.69}, "charges_of_unlike_sites_e": {"Er1": 1.87, "Er2": {"from": 1.47, "to": 1.55}}, "mean_basin_volumes_Å3": {"Er": 17.8, "Fe": 29.2, "I": 45.9}}, "structure": {"cell": {"a": 15.222, "c": 10.556}, "sites": [["Er", "3a", 0, 0, 0], ["Er", "18f", 0.0431, 0.1555, 0.3653], ["Fe", "3b", 0, 0, 0.5], ["I", "18f", 0.0166, 0.5868, 0.1607], ["I", "18f", 0.0507, 0.1805, 0.8378]], "relaxed_in": "r²SCAN+rVV10", "starting_structure": "a calculated one from the Materials Project"}, "ground_state": {"method": "r²SCAN+rVV10", "program": "our DFT code", "energy_above_hull_meV_per_atom": 0, "magnetic_order_without_4f_moments": "ferrimagnetic", "kind_of_order_is_decided_in_this_method": false}, "notes_on_the_results": {"notes": ["The remaining notes are on the crystal's structure and ground state.", "The magnetic order is undecided, since the lowest states are too close to rank with confidence.", "The gap depends on the order: in r²SCAN+rVV10 and on the same k-points, another state, with opposed spins and no net moment, has a gap that is 0.07 eV wider.", "A distortion to a lower symmetry strains the crystal by up to 0.3% and shifts atoms by up to 0.06 Å, which is averaged out in the structure that is given."]}, "run_times": {"this_property": ["Our DFT code, r²SCAN+rVV10 single point with Bader charges (40 atoms, 32 k-points, spin-polarised): 12 min on 16 vCPUs (AMD EPYC)."]}}